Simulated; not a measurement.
{"formula": "ZrPS", "space_group": "Immm", "property": "orbital make-up of the electronic states", "method": {"name": "r²SCAN, with Löwdin's projections of the states", "program": "our DFT code", "known_error": "In our tests on 61 crystals, our DFT code and VASP agreed within 0.05 eV on a centre and 1 point on a share nine times in ten, but another choice of orbitals often changes a share by 10 to 60% of itself, and typically moves a centre by 0.1 eV, or by 0.3 for an early metal's d and 0.7 for a metal's p."}, "notes": ["Our DFT code projects the states on free atoms' orbitals, made orthogonal by Löwdin's method, and our own script averages over energy, so counts and shares are approximate.", "A shell's centre is the mean energy of the middle 80% of its filled states, over all its element's atoms, and its marks are the means around their 10% and 90% points. Its count includes its share of the bonds, so a formally empty shell has one too.", "Energies are from the Fermi level, and states are counted down to −17 eV. A shell may have gaps between its marks, so its centre is a mean and needn't be a level. Weight in a distant band can pull a mark far out, and the centre too.", "Densities of states are of both spins, and are converged to about 5%, except beside narrow peaks and in dips. Those at the Fermi level are averaged over about 0.1 eV, so beside a steep edge they take in its tail.", "The rest of the states lies in shells that aren't named, such as most elements' outer s, or in no orbital, as between the atoms. Most metals' empty p shells aren't projected on, so their neighbours' counts and shares take in part of that weight."], "structure": {"cell": {"a": 3.578, "b": 4.912, "c": 12.394}, "sites": [["Zr", "4i", 0, 0, 0.3661], ["P", "4g", 0, 0.2273, 0], ["S", "4j", 0.5, 0, 0.2131]], "relaxed_in": "r²SCAN", "starting_structure": "a calculated one from the Alexandria database"}, "values": {"filled_shells": {"Zr 4d": {"electrons_per_atom": 2.8, "centre_eV": null, "lower_mark_eV": null, "upper_mark_eV": -0.9}, "P 3p": {"electrons_per_atom": 3.6, "centre_eV": -2.94, "lower_mark_eV": null, "upper_mark_eV": -0.9}, "S 3p": {"electrons_per_atom": 4.6, "centre_eV": -3.29, "lower_mark_eV": -5.2, "upper_mark_eV": -1.4}}, "states_at_the_fermi_level_per_eV_per_atom": 0.17, "mean_states_per_eV_per_atom_in_ranges_from_the_fermi_level": {"−1.5 to 0 eV": 0.5, "−0.3 to 0 eV": 0.17, "0 to 0.3 eV": 0.14, "0 to 1.5 eV": 0.12}, "shares_at_the_fermi_level_percent": {"Zr 4d": 56, "P 3p": 27, "S 3p": 12, "the rest": 5}, "states_at_the_fermi_level_per_eV_per_atom_of_its_element": {"Zr 4d": 0.29, "P 3p": 0.14, "S 3p": 0.062}}, "ground_state": {"method": "r²SCAN", "program": "our DFT code", "energy_above_hull_meV_per_atom": 0, "magnetic_order": "none"}, "notes_on_the_results": {"notes": ["Part of Zr 4d lies far down, among the s bands, which pull its lower mark down to −9.3 eV, and can pull its centre too, which comes out at −3.15 eV, so neither is given as a value.", "Part of P 3p lies far down, among the s bands, which pull its lower mark down to −7.2 eV, so that isn't given as a value.", "Within 1.5 eV of the Fermi level the density of states, per eV and atom and averaged over about 0.1 eV, is highest (0.92) at −1.25 eV. Within 1.5 eV of the Fermi level it is lowest (0.096) at +0.80 eV."]}, "run_times": {"this_property": ["Our DFT code, r²SCAN single point with density of states (6 atoms, 10×10×10 k-mesh, 19×19×19 k-mesh for the density of states): 21 s on 16 vCPUs (AMD EPYC)."]}}